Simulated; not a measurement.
{"formula": "Rb3La2PuO6", "space_group": "C2/m", "property": "refractive index and optical absorption", "method": {"name": "r²SCAN by independent particles, moved to HSE06's gap, without excitons, local fields, phonons or spin–orbit coupling", "program": "dft", "known_error": "We have no test on magnets, and in our tests on 54 other crystals with direct gaps over 1.2 eV, it missed the refractive index measured below the gap by 3% on average."}, "notes": ["Spin–orbit coupling, which is left out, splits a partly filled f shell, and may change the gap and this spectrum markedly.", "The onsets share the error of HSE06's gap. We have no test on such magnets, and in our tests on four magnetic dioxides of actinides HSE06 missed the measured gap by 0.3 eV on average.", "The remaining notes are on the crystal's structure and ground state.", "A partly filled 5f shell has several states in r²SCAN, and a calculation can end in one that is up to 0.1 eV per atom above the lowest, with another gap and another ranking of the magnetic orders.", "r²SCAN puts the filled 5f levels of plutonium too high and the empty ones too low, so the real gap may be much wider than r²SCAN's, as it was by 1.5 to 2 eV in our tests of three dioxides.", "With spin–orbit coupling a gap in r²SCAN is usually too narrow, so it needn't be nearer the real one than the gap without.", "r²SCAN can choose the wrong magnetic order, or give one to a crystal that really has none."], "caution": "Some of these results are doubtful; see the notes after them.", "values": {"refractive_index_at_long_wavelengths": 1.9, "electronic_permittivity": 3.62, "refractive_index_at_589_nm": 1.97, "refractive_index_at_589_nm_by_polarisation": {"nearly perpendicular to the ab plane": 1.88, "at 8° from b": 2.01, "at 11° from a": 2.02}, "birefringence_at_long_wavelengths": 0.116, "birefringence_at_589_nm": 0.145, "abbe_number": null, "onset_of_direct_absorption_at_1_per_μm_eV": 2.54, "onset_above_band_gap_eV": 0.15, "onset_of_direct_absorption_at_10_per_μm_eV": 5.77, "direct_absorption_at_589_nm_per_μm": 0, "efficiency_of_an_ideal_solar_cell_0.5_μm_thick_by_direct_absorption_percent": 11.6}, "structure": {"cell": {"a": 6.418, "b": 11.071, "c": 6.874, "beta": 108.26}, "sites": [["Rb", "2a", 0, 0, 0], ["Rb", "4g", 0, 0.334, 0], ["La", "4h", 0, 0.1664, 0.5], ["Pu", "2d", 0, 0.5, 0.5], ["O", "4i", 0.2342, 0, 0.6823], ["O", "8j", 0.2235, 0.3374, 0.6811]], "relaxed_in": "r²SCAN", "starting_structure": "a calculated one from the Alexandria database"}, "ground_state": {"method": "r²SCAN", "program": "dft", "energy_above_hull_meV_per_atom": 5, "magnetic_order": "antiferromagnetic"}, "notes_on_the_results": {"notes": ["Every transition is moved up by 1.46 eV, which makes the least direct gap 2.39 eV, as in HSE06. That is also its band gap, to within 0.02 eV.", "The transition across r²SCAN's least direct gap is weak: its Kane energy 2|p|²/m is 0.02 eV, as a mean over polarisations. No transition at that point up to 3.0 eV higher has a mean Kane energy of 1 eV.", "Some polarisation reaches 1 per μm at 2.46 eV, and at 2.67 eV all of them do, a spread of 0.21 eV. The first polarisation lies at 39° from b and the last at 21° from c, 86° apart.", "Up to 9 eV, the mean ε₂, smoothed by 0.1 eV, has peaks of 0.86 at 4.0 eV and 3.6 at 8.5 eV.", "The mean index rises by 0.0982 from 656 to 486 nm, for an Abbe number of 9.9, which doesn't count, since the crystal absorbs at or near those wavelengths.", "The mean indices, the absorption, its onsets and the efficiency are from n and k averaged over the three principal polarisations, whose permittivities are the eigenvalues of the complex tensor. The electronic permittivity is the mean of those eigenvalues in the static limit, and so needn't be the mean index squared.", "Sunlight (AM1.5G) offers 7.7 mA/cm² above the band gap of 2.38 eV, of which a film 500 nm thick on a mirror, with no reflection at its front, absorbs 6.1. With only the radiative loss of a perfect absorber with that gap, a film's efficiency would be 11.6%. That is as uncertain as the absorption near the edge.", "The shift exceeds the gap that it corrects, so the strength of the absorption near the edge is uncertain. Where that absorption is strong, the index is uncertain too, even at long wavelengths. In a magnet one shift for all transitions is crude, and those within an ion's own shell, which colour many such crystals, are missing. With Pu, spin–orbit coupling could lower the edge by anything from almost nothing to about 1.2 eV, and no value from this spectrum is corrected for that. If p, d or f levels of Pu form a band edge, spin–orbit coupling mixes them, which can brighten a weak or forbidden transition, though not one that parity forbids, and can shrink the spread between polarisations. r²SCAN misplaces the f levels of La and Pu, so the transitions from or to them are unreliable.", "The remaining notes are on the crystal's structure and ground state.", "The ground state's moments on plutonium are the spins alone, without the orbital moments that spin–orbit coupling brings. The real moments on plutonium, and their order, may be quite different, or they may vanish."]}, "run_times": {"this_property": ["HSE06 single point with band energies, 2 runs (24 atoms, 18 k-points, bands at 6 k-points, spin-polarised): 23 to 27 min each on 16 vCPUs (Intel Xeon).", "PBEsol+U single point, 2 runs (24 atoms, 8 k-points, spin-polarised): 22 to 52 s each on 4 vCPUs (AMD EPYC).", "PBEsol+U search for the lowest filling of the orbitals (24 atoms, 8 k-points, spin-polarised, light settings): 4.2 min on 4 vCPUs (AMD EPYC).", "r²SCAN single point with independent-particle optics, 2 runs (24 atoms, 90 k-points, spin-polarised): 4.5 min (1 k-point for the optics, 106 empty bands) and 86 min (162 empty bands, k·p interpolation between the k-points) on 16 vCPUs (Intel Xeon).", "Together these used 38 vCPU-hours."]}}